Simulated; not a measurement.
{"formula": "KSr(CO3)F", "space_group": "P-6m2", "property": "relaxed structure and formation energy", "method": {"name": "r²SCAN", "program": "dft", "known_error": "On oxides and halides in our tests, it missed measured formation enthalpies by 0.07 eV per atom and volumes by 1% on average. Its competing phases and elements may have used any of our builds. Put on one zero, their energies agreed within 0.13 meV per atom in nine of ten, but about one magnetic run in fifty ended in another state."}, "notes": ["The hull is built from a list of measured and predicted phases of these elements, in the same method. Most of those were relaxed by a learned potential and then loosely by DFT, which in a few left the potential's cell as it was.", "Our list of phases has no other structure of this formula, so none was compared.", "The gap in r²SCAN is typically 20 to 30% too narrow, by our tests."], "caution": "Some of these results are doubtful; see the notes after them.", "structure": {"cell": {"a": 5.247, "c": 4.71}, "sites": [["K", "1a", 0, 0, 0], ["Sr", "1d", "1/3", "2/3", 0.5], ["C", "1f", "2/3", "1/3", 0.5], ["O", "3k", 0.8086, 0.1914, 0.5], ["F", "1c", "1/3", "2/3", 0]], "relaxed_in": "r²SCAN", "before_relaxation": {"source": "a measured one from the Crystallography Open Database", "space_group": "P-6m2", "cell": {"a": 5.26, "c": 4.696}, "sites": [["K", "1a", 0, 0, 0], ["Sr", "1d", "1/3", "2/3", 0.5], ["C", "1f", "2/3", "1/3", 0.5], ["O", "3k", 0.8084, 0.1916, 0.5], ["F", "1c", "1/3", "2/3", 0]]}}, "values": {"formation_energy_eV_per_atom": -2.601, "energy_above_hull_meV_per_atom": 8, "cohesive_energy_eV_per_atom": 5.41, "band_gap_eV": 4.72, "gap_is_direct": true, "least_direct_gap_eV": 4.72, "density_g_per_cm3": 3.04, "volume_Å3_per_atom": 16.04, "magnetic_order": "none", "dimensions_of_bonding": 3, "is_polar": false, "nearest_neighbours_Å": {"C–O": 1.29, "Sr–F": 2.36, "K–O": 2.93}, "neighbours": {"K": "6 O at 2.93 Å and 3 F at 3.03 Å", "Sr": "2 F at 2.36 Å (180° apart) and 6 O at 2.63 Å [SrF₂O₆ hexagonal bipyramid]", "C": "3 O at 1.29 Å", "O": "1 C at 1.29 Å, 2 Sr at 2.63 Å and 2 K at 2.93 Å", "F": "2 Sr at 2.36 Å (180° apart) and 3 K at 3.03 Å"}, "shortest_distances_of_other_pairs_Å": {"K–Sr": 3.84}, "lowest_mixture_of_other_formulas": [{"formula": "K2CO3", "space_group": "P2_1/c", "share_of_atoms": 0.429, "formation_energy_eV_per_atom": -1.914, "structure_is_from": "the Materials Project"}, {"formula": "SrCO3", "space_group": "Pnma", "share_of_atoms": 0.357, "formation_energy_eV_per_atom": -2.464, "structure_is_from": "the Materials Project"}, {"formula": "SrF2", "space_group": "Fm-3m", "share_of_atoms": 0.214, "formation_energy_eV_per_atom": -4.24, "structure_is_from": "the Materials Project"}], "energy_above_that_mixture_meV_per_atom": 8}, "measured": ["Measured at an unlisted temperature: a = 5.260 Å and c = 4.696 Å (Zou et al., Journal of the American Chemical Society, 2011; COD 4107199). The relaxed volume is 0.2% smaller. In the measured cell, the relaxed fractional coordinates put every atom within 0.01 Å of its measured place.", "The measured optical gap is 6.36 eV, an absorption edge, at an unstated temperature, by optical transmission, on a single crystal, taken here to be of the form with space group P-6m2 (Zhang and Halasyamani, CrystEngComm, 2017).", "The measured birefringence is 0.1049, for light of 1,064 nm, from the refractive indices, on a single crystal (Zhang and Halasyamani, CrystEngComm, 2017).", "Measured: volume 16.07 Å³/atom (293 K, diffraction)."], "notes_on_the_results": {"notes": ["A learned potential took the relaxation's first steps, and DFT finished it. Its relaxation looked for no distortion of lower symmetry, except any that an order of spins or orbitals brings. A separate calculation of its harmonic phonons, in the same method, gave an imaginary mode. That may mean that the crystal would distort at 0 K. These values are for the structure as given.", "Through its 6 O and 2 F, Sr shares edges with 3 C, and corners with 8 Sr. Through its 3 O, C shares edges with 3 Sr. That count leaves out K.", "The formation energy is relative to bcc K, fcc Sr (ferromagnetic in r²SCAN, unlike the real metal; the moments lower that metal by about 8 meV per Sr atom), graphite, O₂ molecules and F₂ molecules.", "The relaxed crystal is itself among the listed phases, one from the Materials Project, and the Materials Project or the COD lists a sample in its space group.", "No moments survive from a start with parallel spins.", "The band gap is direct, at Γ. The valence bands are as high at A, to within 0.01 eV."]}, "run_times": {"relaxation_and_ground_state": ["r²SCAN single point, 2 runs (7 atoms): 9 s (392 k-points) and 10 s (5×5×5 k-mesh, spin-polarised) on 4 vCPUs (AMD EPYC).", "r²SCAN relaxation (7 atoms, 5×5×5 k-mesh, 5 steps): 11 s on 4 vCPUs (AMD EPYC).", "r²SCAN single point with band energies, 2 runs (7 atoms, 5×5×5 k-mesh): 6 s (bands at 12 k-points) and 11 s (bands at 68 k-points) on 4 vCPUs (AMD EPYC).", "Together these used 3.1 vCPU-minutes."]}}